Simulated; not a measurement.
{"formula": "Ba3SrRe2N6", "space_group": "P-3m1", "property": "Bader charges", "method": {"name": "r²SCAN, with Bader's analysis of the density", "program": "our DFT code", "known_error": "In our tests on over 100 crystals, our DFT code's and VASP's mean charges of an element differed by 0.01 e in the median, and by about 0.3 e at most, in perchlorates, where our DFT code's match a calculation with all the electrons."}, "notes": ["A Bader charge is not an oxidation state: in a salt it's usually smaller, and in an alloy it also counts how the atoms share the space.", "Our own script averages the atoms' charges, and gives any maximum of the density on a bond between two like atoms of a non-metal or metalloid to those atoms.", "The values leave out spin–orbit coupling.", "The remaining notes are on the crystal's structure and ground state.", "The gap in r²SCAN is typically 20 to 30% too narrow, by our tests."], "values": {"mean_charges_e": {"Ba": 1.5, "Sr": 1.57, "Re": 1.36, "N": -1.46}, "mean_basin_volumes_Å3": {"Ba": 27.5, "Sr": 17.0, "Re": 23.2, "N": 19.1}}, "structure": {"cell": {"a": 6.392, "c": 7.37}, "sites": [["Ba", "1a", 0, 0, 0], ["Ba", "2d", "1/3", "2/3", 0.2736], ["Sr", "1b", 0, 0, 0.5], ["Re", "2d", "1/3", "2/3", 0.7581], ["N", "6i", 0.1733, 0.8267, 0.732]], "relaxed_in": "r²SCAN", "starting_structure": "a calculated one from the Alexandria database"}, "ground_state": {"method": "r²SCAN", "program": "our DFT code", "energy_above_hull_meV_per_atom": 0, "magnetic_order": "none"}, "run_times": {"this_property": ["Our DFT code, r²SCAN single point with Bader charges (12 atoms, 144 k-points): 17 s on 4 vCPUs (Intel Xeon)."]}}